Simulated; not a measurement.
{"formula": "Sc2Ge3", "space_group": "Immm", "property": "shifts of the vibrations at Γ with pressure", "method": {"name": "harmonic modes at Γ, from force constants by perturbation theory in r²SCAN, in cells with 2% less and more volume, with the shape and atoms relaxed", "program": "The DFT code, with our own scripts for the modes and their slopes", "known_error": "In our only test on a metal, Sb, the slope was nearly twice the measured one, while in 14 insulators without moments, half of 62 measured slopes, all under 10 cm⁻¹ per GPa, were met within 0.4."}, "notes": ["A Grüneisen parameter is −d ln ν/d ln V, and a slope is that times the frequency over the bulk modulus, both at zero pressure and 0 K.", "In our tests, two codes' Grüneisen parameters differed by up to 0.15 for lines above 170 cm⁻¹, and mostly by up to 0.4 for those from 90 to 150, and none under 90 was compared. For a line near 90 cm⁻¹ that pressure softens fast, they were −5.9 and −4.4.", "In our tests on 20 non-magnetic metals in r²SCAN, 1.5 times the k-points along each axis changed the highest line's Grüneisen parameter by 3% or less in 18, and by 10 and 14% in the other two.", "The k-points can move a metal's low modes far: in our tests a denser mesh raised one by half in one metal, and made a large imaginary one real in another.", "Wavevectors q are in the reciprocal axes of the conventional cell."], "caution": "Some of these results are doubtful; see the notes after them.", "structure": {"cell": {"a": 3.837, "b": 6.293, "c": 7.821}, "sites": [["Sc", "4i", 0, 0, 0.273], ["Ge", "2b", 0, 0.5, 0.5], ["Ge", "4g", 0, 0.3018, 0]], "relaxed_in": "r²SCAN", "starting_structure": "a calculated one from the Alexandria database"}, "values": {"highest_mode_slope_cm-1_per_GPa": 5.3, "highest_mode_gruneisen_parameter": 1.66, "least_gruneisen_parameter_of_modes_from_50_cm-1": 0.2, "modes": [{"frequency_cm-1": 96, "symmetry": "B2u", "allowed_in": "infrared", "gruneisen_parameter": 3.6, "slope_cm-1_per_GPa": 4.0, "kinetic_energy_and_motion": "Ge 70%, Sc 30%; stretches Ge–Ge"}, {"frequency_cm-1": 113, "symmetry": "B3g", "allowed_in": "Raman", "gruneisen_parameter": 0.2, "slope_cm-1_per_GPa": 0.2, "kinetic_energy_and_motion": "Ge 63%, Sc 37%"}, {"frequency_cm-1": 132, "symmetry": "B1g", "allowed_in": "Raman", "gruneisen_parameter": 1.8, "slope_cm-1_per_GPa": 2.7, "kinetic_energy_and_motion": "Ge 100%; stretches Ge–Ge"}, {"frequency_cm-1": 152, "symmetry": "B1u", "allowed_in": "infrared", "gruneisen_parameter": 0.7, "slope_cm-1_per_GPa": 1.3, "kinetic_energy_and_motion": "Ge 100%"}, {"frequency_cm-1": 166, "symmetry": "B2u", "allowed_in": "infrared", "gruneisen_parameter": 1.9, "slope_cm-1_per_GPa": 3.6, "kinetic_energy_and_motion": "Ge 59%, Sc 41%; stretches Ge–Ge"}, {"frequency_cm-1": 182, "symmetry": "B3u", "allowed_in": "infrared", "gruneisen_parameter": 2.22, "slope_cm-1_per_GPa": 4.6, "kinetic_energy_and_motion": "Ge 100%; stretches Ge–Ge"}, {"frequency_cm-1": 185, "symmetry": "B2g", "allowed_in": "Raman", "gruneisen_parameter": 2.19, "slope_cm-1_per_GPa": 4.6, "kinetic_energy_and_motion": "Sc 100%"}, {"frequency_cm-1": 188, "symmetry": "Ag", "allowed_in": "Raman", "gruneisen_parameter": 1.55, "slope_cm-1_per_GPa": 3.3, "kinetic_energy_and_motion": "Sc 58%, Ge 42%; stretches Ge–Ge"}, {"frequency_cm-1": 200, "symmetry": "B3g", "allowed_in": "Raman", "gruneisen_parameter": 2.65, "slope_cm-1_per_GPa": 6.1, "kinetic_energy_and_motion": "Sc 63%, Ge 37%"}, {"frequency_cm-1": 209, "symmetry": "B3u", "allowed_in": "infrared", "gruneisen_parameter": 1.85, "slope_cm-1_per_GPa": 4.4, "kinetic_energy_and_motion": "Sc 71%, Ge 29%"}, {"frequency_cm-1": 272, "symmetry": "Ag", "allowed_in": "Raman", "gruneisen_parameter": 1.86, "slope_cm-1_per_GPa": 5.8, "kinetic_energy_and_motion": "Ge 58%, Sc 42%; stretches Ge–Ge"}, {"frequency_cm-1": 276, "symmetry": "B1u", "allowed_in": "infrared", "gruneisen_parameter": 1.66, "slope_cm-1_per_GPa": 5.3, "kinetic_energy_and_motion": "Sc 70%, Ge 30%"}], "bulk_modulus_GPa": 87, "percent_change_of_axes_for_1_percent_of_volume": {"a": 0.28, "b": 0.44, "c": 0.28}}, "ground_state": {"method": "r²SCAN", "program": "dft", "energy_above_hull_meV_per_atom": 54, "magnetic_order": "none"}, "notes_on_the_results": {"notes": ["If it's really a metal, free electrons largely hide the infrared lines.", "Its harmonic spectrum, by frozen waves, has a mode of 42i cm⁻¹ at q = (1/2, 0, 1/2), so the crystal may distort at 0 K, and all of this is for the undistorted structure."]}, "run_times": {"this_property": ["r²SCAN relaxation in a fixed cell, 8 runs (5 atoms, 1,215 k-points): from 6 s (3 steps) to 30 s (2 steps) on 16 vCPUs, summing to 2.0 min.", "r²SCAN DFPT Γ-point phonons with their ground state, 3 runs (5 atoms, 1,215 k-points): 6.7 to 8.0 min each on 16 vCPUs (Intel Xeon), summing to 22 min.", "Together these used 6.4 vCPU-hours."]}}